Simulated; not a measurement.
{"material": "A free film of tetragonal (P4₂/nmc) Hf0.5Zr0.5O2 with (101) faces, 6 layers of cations thick, at its crystal's own lattice, bare, doped with 1 × (2 La for Hf and 1 O vacancy) in the cell", "series": ["A free film of a compound in the phase tetragonal (P4₂/nmc) with (101) faces, 6 layers of cations thick, at its crystal's own lattice, bare, doped with 1 × (2 La for the host's cation and 1 O vacancy) in the cell. What changes is the compound.", "A free film of Hf0.5Zr0.5O2, 6 layers of cations thick, with 4 in each, at its crystal's own lattice, doped with 1 × (2 La for Hf and 1 O vacancy) in the cell. What changes is the phase and its face.", "A free film of tetragonal (P4₂/nmc) Hf0.5Zr0.5O2 with (101) faces, 6 layers of cations thick, at its crystal's own lattice, bare, doped with 1 × (a dopant's neutral group) in the cell. What changes is the dopant.", "A free film of tetragonal (P4₂/nmc) Hf0.5Zr0.5O2 with (101) faces, 6 layers of cations thick, at its crystal's own lattice, with both faces ended alike, doped with 1 × (2 La for Hf and 1 O vacancy) in the cell. What changes is the ending.", "A free film of tetragonal (P4₂/nmc) Hf0.5Zr0.5O2 with (101) faces, 6 layers of cations thick, at its crystal's own lattice, bare, doped with 1 × (2 La for Hf and 1 O vacancy) in the cell. What changes is the cell, in which a larger one dilutes the dopants."], "method": "Plane-wave PAW DFT in VASP 6.6.1, with static nuclei and a 600 eV cutoff, on a neutral periodic film of Zr12Hf10La2O47 with 14 Å of vacuum and a dipole correction. It was cut from the crystal's r²SCAN+rVV10 structure (indexed on a cell of 3.580, 3.580 and 5.181 Å at 90.0°, 90.0° and 90.0°), with a face of 7.159 × 7.243 Å at 60.4°. Hf and Zr fill alternate planes, which cross the film. Energies are on a 1×2 k-mesh that is shifted off Γ. Levels are on a 2×2 one with Γ, which can miss a band's edge, and so are HSE06's energies, as differences from r²SCAN+rVV10's. One-shot HSE06 is HSE06's energy and levels on r²SCAN+rVV10's orbitals, without self-consistency. There is no vibrational energy, substrate or electrode. The cell has 24 cation sites, 4 in each layer, so the dopants aren't dilute. At each depth the learned potential PET-MAD, with an electrostatic term of ours, searched their sites and surroundings, from the undoped film's r²SCAN+rVV10 structure. The dopants stay in the named layers of cations, or for an anion beside them, and anything that only balances their charge may lie about a layer further. The middle is only 2 layers under a face's, so it isn't the bulk. It is both central layers, which dopants may share, so the sign of the vacuum's step there can depend on which the search took. A dopant may also take a Zr's place, and that Zr then takes a nearby Hf's in its layer. r²SCAN+rVV10 relaxed the lowest few, with every atom free and steps from PET-MAD, and the other functionals' values are single points on the lowest that keeps the phase, or failing that the lowest. For the solution energy the undoped film takes up 2 cations of hexagonal La2O3 and gives off 2 cations of monoclinic HfO2. By our own mark, a doped film keeps its phase if the bonds of the half of its cations that lie furthest from the dopants are, as vectors, within 0.16 Å of the undoped film's on average.", "known_errors": ["r²SCAN+rVV10's segregation energies, against 4 estimated from annealed surfaces (Y in ZrO2 and Al2O3, Ca in MgO and Mg in Al2O3): 143% off on average (our mark is 50%), and 3 are too large in size; 4 of 4 have the right sign. This missed our marks. Their trends across dopants, and the solution energies, are unchecked.", "The crystals' ionisation energies in HSE06, one-shot or self-consistent, against 9 from photoemission on oxides and GaN: 7% off on average (our mark is 10%), and 3 are too large in size; the changes between them are 71% off (mark 50%), and 24 of 27 go the right way. This missed our marks.", "A search with twice the effort, from another seed, found a lower form, by over 0.05 eV a cell, in 3 of 35 of the dopants' depths that keep their phase. The largest gain was 1.05 eV a cell, or 70% of their mean solution energy.", "In PBEsol, Quantum ESPRESSO's energies for each area differ from VASP's by 1.1% on average, in 82 of our bare films.", "On average over the 306 of our bare Hf0.5Zr0.5O2 films that had both, one-shot HSE06 differs from self-consistent HSE06 by 0.2% in the energy for each area, +0.05 eV (+0.6%) in the ionisation energy and +0.13 eV (+2.4%) in the gap.", "A dopant's own empty level may be further off. One-shot gaps are wider than self-consistent ones by 10% in TiO2, 32% in CeO2, and within 5% of them in our other compounds that had both.", "A doped film often has several nearly tied forms, and which is lowest can change the vacuum's step by 1 eV, or as much as its whole size."], "doubts": ["Some of these results are doubtful; see the notes after them."], "thickness_at_the_crystal's_density_nm": 1.77, "segregation_energy_eV_per_La": {"about": "The film's energy with the dopants there, over that with them in its middle.", "in the top layer": {"r²SCAN+rVV10": -0.756, "r²SCAN": -0.671, "PBEsol": -0.666, "LDA": -0.823, "one-shot HSE06": -0.595, "methods_agree_on_the_sign": "yes"}, "in the second layer": {"r²SCAN+rVV10": -0.036, "r²SCAN": 0.019, "PBEsol": -0.052, "LDA": -0.157, "one-shot HSE06": 0.094, "methods_agree_on_the_sign": "no"}}, "about_the_edges": "Against the vacuum beside each face. The film's own edges are its last filled and first empty levels, wherever in the film they lie.", "the_undoped_film's_own_edges_eV": {"r²SCAN+rVV10": {"top": {"ionisation_energy": 7.13, "electron_affinity": 2.75}, "bottom": {"ionisation_energy": 7.14, "electron_affinity": 2.77}, "gap": 4.37}, "one-shot HSE06": {"top": {"ionisation_energy": 7.87, "electron_affinity": 2.24}, "bottom": {"ionisation_energy": 7.89, "electron_affinity": 2.26}, "gap": 5.63}}, "about_the_sites": "Coordinations are Hoppe's effective ones, with their weighted bond lengths, and charges are Bader's. A vacancy's place is the undoped film's O site that is left over when the others are paired with the doped film's anions. Those often move so that two or more sites share the vacancy, and another of them, a few Å away, could then as well have been given.", "with_the_dopants": {"in the top layer": {"search": "PET-MAD relaxed 804 starts, of which 208 left the phase, and r²SCAN+rVV10 relaxed 4. Of PET-MAD's starts, 8 came from the forms that like dopants or hosts take. The others ended -0.24 (out of the phase), +0.00 and +0.07 eV from this one.", "r²SCAN+rVV10_change_in_the_bonds_far_from_them_A": 0.02, "that_change_in_each_layer_from_the_top_A": [0.45, 0.43, 0.1, 0.03, 0.01, 0.01], "solution_energy_eV_per_La": {"r²SCAN+rVV10": -1.101, "r²SCAN": -1.107, "PBEsol": -1.106, "LDA": -1.195, "one-shot HSE06": -1.194, "methods_agree_on_the_sign": "yes"}, "change_from_the_undoped_film_in_the_top's_vacuum_over_the_bottom's_eV": {"r²SCAN+rVV10": -0.44, "r²SCAN": -0.44, "PBEsol": -0.44, "LDA": -0.46}, "the_film's_own_edges_eV": {"r²SCAN+rVV10": {"top": {"ionisation_energy": 6.69, "electron_affinity": 2.35}, "bottom": {"ionisation_energy": 7.15, "electron_affinity": 2.81}, "gap": 4.34}, "one-shot HSE06": {"top": {"ionisation_energy": 7.43, "electron_affinity": 1.87}, "bottom": {"ionisation_energy": 7.89, "electron_affinity": 2.33}, "gap": 5.56}}, "r²SCAN+rVV10_sites": [{"what": "La", "depth_under_the_top_layer_A": -0.03, "coordination": 6.4, "bond_A": 2.423, "bader_charge_e": 2.15}, {"what": "La", "depth_under_the_top_layer_A": -0.03, "distances_to_those_before_A": [3.57], "coordination": 6.4, "bond_A": 2.422, "bader_charge_e": 2.15}, {"what": "O vacancy", "depth_under_the_top_layer_A": 2.21, "distances_to_those_before_A": [4.14, 4.14]}]}, "in the second layer": {"search": "PET-MAD relaxed 806 starts, of which 153 left the phase, and r²SCAN+rVV10 relaxed 4. Of PET-MAD's starts, 10 came from the forms that like dopants or hosts take. The others ended -0.08 (out of the phase), +0.00 and +0.28 eV from this one.", "r²SCAN+rVV10_change_in_the_bonds_far_from_them_A": 0.05, "that_change_in_each_layer_from_the_top_A": [0.53, 0.42, 0.17, 0.08, 0.04, 0.03], "solution_energy_eV_per_La": {"r²SCAN+rVV10": -0.381, "r²SCAN": -0.417, "PBEsol": -0.491, "LDA": -0.528, "one-shot HSE06": -0.505, "methods_agree_on_the_sign": "yes"}, "change_from_the_undoped_film_in_the_top's_vacuum_over_the_bottom's_eV": {"r²SCAN+rVV10": -1.3, "r²SCAN": -1.3, "PBEsol": -1.19, "LDA": -1.21}, "the_film's_own_edges_eV": {"r²SCAN+rVV10": {"top": {"ionisation_energy": 5.82, "electron_affinity": 2.19}, "bottom": {"ionisation_energy": 7.14, "electron_affinity": 3.51}, "gap": 3.63}, "one-shot HSE06": {"top": {"ionisation_energy": 6.56, "electron_affinity": 1.7}, "bottom": {"ionisation_energy": 7.89, "electron_affinity": 3.02}, "gap": 4.86}}, "r²SCAN+rVV10_sites": [{"what": "La", "depth_under_the_top_layer_A": 3.12, "coordination": 7.7, "bond_A": 2.417, "bader_charge_e": 2.14}, {"what": "La", "depth_under_the_top_layer_A": 3.07, "distances_to_those_before_A": [3.57], "coordination": 7.7, "bond_A": 2.432, "bader_charge_e": 2.14}, {"what": "O vacancy", "depth_under_the_top_layer_A": 0.91, "distances_to_those_before_A": [4.21, 3.99]}]}, "in the middle": {"search": "PET-MAD relaxed 499 starts, of which 475 left the phase, and r²SCAN+rVV10 relaxed 3. Of PET-MAD's starts, 12 came from the forms that like dopants or hosts take. The others ended +1.99 (out of the phase) and +1.99 (out of the phase) eV from this one.", "r²SCAN+rVV10_change_in_the_bonds_far_from_them_A": 0.51, "that_change_in_each_layer_from_the_top_A": [0.49, 0.46, 0.47, 0.58, 0.58, 0.55], "solution_energy_eV_per_La": {"r²SCAN+rVV10": -0.346, "r²SCAN": -0.436, "PBEsol": -0.439, "LDA": -0.372, "one-shot HSE06": -0.599, "methods_agree_on_the_sign": "yes"}, "change_from_the_undoped_film_in_the_top's_vacuum_over_the_bottom's_eV": {"r²SCAN+rVV10": -0.48, "r²SCAN": -0.48, "PBEsol": -0.42, "LDA": -0.44}, "the_film's_own_edges_eV": {"r²SCAN+rVV10": {"top": {"ionisation_energy": 6.47, "electron_affinity": 2.41}, "bottom": {"ionisation_energy": 6.97, "electron_affinity": 2.91}, "gap": 4.06}, "one-shot HSE06": {"top": {"ionisation_energy": 7.21, "electron_affinity": 1.94}, "bottom": {"ionisation_energy": 7.71, "electron_affinity": 2.44}, "gap": 5.27}}, "r²SCAN+rVV10_sites": [{"what": "La", "depth_under_the_top_layer_A": 9.18, "coordination": 7.9, "bond_A": 2.469, "bader_charge_e": 2.16}, {"what": "La", "depth_under_the_top_layer_A": 6.17, "distances_to_those_before_A": [3.7], "coordination": 7.6, "bond_A": 2.431, "bader_charge_e": 2.16}, {"what": "O vacancy", "depth_under_the_top_layer_A": 9.63, "distances_to_those_before_A": [4.14, 4.04]}]}}, "r²SCAN+rVV10_structure_with_the_dopants_in_the_top_layer": {"cell_A": [[7.159, 0.0, 0.0], [3.58, 6.297, 0.0], [0.0, 0.0, 30.6]], "fractional_positions": {"O": "0.1064 0.2899 0.7720; 0.1525 0.7155 0.7661; 0.6344 0.7150 0.7659; 0.5988 0.3047 0.7596; 0.2936 0.9146 0.7104; 0.8178 0.8670 0.7034; 0.2323 0.4432 0.7012; 0.8289 0.4425 0.7011; 0.4581 0.5869 0.6634; 0.4537 0.0776 0.6553; 0.9712 0.0776 0.6553; 0.6207 0.2611 0.6166; 0.0842 0.3346 0.6162; 0.1161 0.7190 0.6140; 0.6679 0.7191 0.6140; 0.2782 0.9467 0.5749; 0.7805 0.9421 0.5672; 0.7975 0.3912 0.5611; 0.3142 0.3913 0.5611; 0.9495 0.6037 0.5245; 0.4393 0.6245 0.5230; 0.4693 0.0459 0.5145; 0.9879 0.0459 0.5145; 0.1146 0.2737 0.4750; 0.6152 0.2723 0.4749; 0.1434 0.7104 0.4673; 0.6490 0.7107 0.4672; 0.2843 0.9343 0.4283; 0.7821 0.9391 0.4279; 0.8141 0.3730 0.4182; 0.3156 0.3730 0.4182; 0.4525 0.5972 0.3792; 0.9525 0.5966 0.3791; 0.4812 0.0387 0.3713; 0.9831 0.0391 0.3712; 0.6209 0.2623 0.3309; 0.1206 0.2635 0.3306; 0.1498 0.7029 0.3226; 0.6488 0.7029 0.3226; 0.7888 0.9231 0.2850; 0.2879 0.9241 0.2846; 0.8191 0.3660 0.2769; 0.3196 0.3665 0.2769; 0.9569 0.5893 0.2344; 0.4564 0.5906 0.2343; 0.4825 0.0354 0.2282; 0.9802 0.0351 0.2280", "Zr": "0.9617 0.5785 0.7435; 0.4496 0.6014 0.7359; 0.3005 0.9014 0.6420; 0.7828 0.9371 0.6373; 0.1271 0.2490 0.5438; 0.6300 0.2432 0.5412; 0.4631 0.5772 0.4477; 0.9659 0.5712 0.4471; 0.8019 0.8991 0.3522; 0.3026 0.8978 0.3517; 0.1423 0.2237 0.2579; 0.6438 0.2203 0.2578", "La": "0.9567 0.0908 0.7415; 0.4550 0.0904 0.7415", "Hf": "0.3058 0.4082 0.6374; 0.7888 0.4082 0.6373; 0.6314 0.7468 0.5438; 0.1248 0.7466 0.5438; 0.9649 0.0759 0.4468; 0.4623 0.0759 0.4468; 0.3006 0.4038 0.3502; 0.8001 0.4038 0.3502; 0.1336 0.7361 0.2551; 0.6331 0.7360 0.2551"}}, "notes_on_the_results": {"doubts": ["The film with the dopants in the top layer is only metastable. Another, in which the bonds far from them change by 0.48 Å, lies 0.24 eV a cell lower in r²SCAN+rVV10. No barrier towards the lower film was calculated, so this one may only rest on a shoulder on the way there.", "The film with the dopants in the second layer is only metastable. Another, in which the bonds far from them change by 0.36 Å, lies 0.08 eV a cell lower in r²SCAN+rVV10. No barrier towards the lower film was calculated, so this one may only rest on a shoulder on the way there.", "No film that was relaxed with the dopants in the middle keeps its phase: the bonds far from them change by 0.51 Å. So the values there, and the segregation energies that count from them, include that rearrangement of the film, and depend on the search.", "The undoped film may have such a lower form too, whether or not its own record has found one, so this doesn't show that the dopants cause it."]}, "run_times": ["a crystal's r²SCAN+rVV10 relaxation in VASP, with steps from PET-MAD, 2 runs (12 atoms): 246 to 473 s each on 16 vCPUs (AMD EPYC).", "a search of the faces with the learned potential PET-MAD, 2 runs (72 atoms): 333 to 535 s each on 16 vCPUs (AMD EPYC).", "a film's r²SCAN+rVV10 relaxation in VASP, with steps from PET-MAD, 37 runs (71 to 72 atoms): 734 to 5,626 s each on 16 vCPUs (AMD EPYC, Intel Xeon).", "a search of the dopants' sites with the learned potential PET-MAD, 12 runs (71 atoms): 318 to 759 s each on 32 vCPUs (AMD EPYC, Intel Xeon).", "a search of the dopants' sites with the learned potential PET-MAD, 6 runs (71 atoms): 100 to 147 s each on 8 vCPUs (AMD EPYC, Intel Xeon).", "a film's single points in VASP, in r²SCAN+rVV10, r²SCAN, PBEsol and the LDA, with Bader's charges by critic2, 4 runs (71 to 72 atoms): 1,402 to 3,293 s each on 16 vCPUs (AMD EPYC).", "a film's one-shot HSE06 single point in VASP, after one in r²SCAN+rVV10, 4 runs (71 to 72 atoms): 1,355 to 2,052 s each on 32 vCPUs (AMD EPYC).", "a crystal's single points in VASP, in r²SCAN+rVV10, r²SCAN, PBEsol and the LDA, with Bader's charges by critic2, 2 runs (5 to 12 atoms): 186 to 261 s each on 8 vCPUs (AMD EPYC).", "a crystal's one-shot HSE06 single point in VASP, after one in r²SCAN+rVV10, 3 runs (5 to 12 atoms): 135 to 313 s each on 8 vCPUs (AMD EPYC).", "a crystal's r²SCAN+rVV10 relaxation in VASP, with steps from PET-MAD (5 atoms): 461 s on 8 vCPUs (AMD EPYC).", "a crystal's single points in VASP, in r²SCAN+rVV10, r²SCAN, PBEsol and the LDA, with Bader's charges by critic2 (12 atoms): 176 s on 16 vCPUs (AMD EPYC)."]}